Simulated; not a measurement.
{"formula": "Sr2Sc2O5", "space_group": "C2/m", "property": "phonon spectrum", "method": {"name": "harmonic phonons by finite displacements in r²SCAN", "program": "Our DFT code for the forces and phonopy 4.13 for the interpolation, with our own scripts for the force constants and sums", "known_error": "In our tests of r²SCAN, 11 of 136 crystals with a measured structure had an imaginary mode, and in 7 crystals whose lowest mode was at 20i to 73i cm⁻¹, VASP's lay within 9 cm⁻¹ of it."}, "notes": ["The force constants are from frozen waves at 12 distinct wavevectors, on a superlattice that is at least 12 Å across.", "The LO–TO splitting is from Born charges and ε∞ found by perturbation theory in our DFT code with r²SCAN.", "The optical frequencies at Γ are without the shift of the longitudinal modes.", "The zone's boundary is listed only where a wave doubles the cell.", "The dispersion's lines are in the reciprocal axes of the conventional cell, and run from Γ up to the wave that doubles the primitive cell. A point with * is interpolated, which is least sure for the lowest branches, and can make a real mode imaginary. At ζ = 0 the longitudinal modes have their shift for that direction.", "A negative frequency is an imaginary one.", "Wavevectors q are in the reciprocal axes of the conventional cell.", "The remaining notes are on the crystal's structure and ground state.", "The gap in r²SCAN is typically 20 to 30% too narrow, by our tests."], "caution": "Some of these results are doubtful; see the notes after them.", "structure": {"cell": {"a": 11.486, "b": 4.15, "c": 6.101, "beta": 114.1}, "sites": [["Sr", "4i", 0.3861, 0, 0.6888], ["Sc", "4i", 0.1429, 0, 0.8654], ["O", "2a", 0, 0, 0], ["O", "4i", 0.1483, 0, 0.5502], ["O", "4i", 0.3387, 0, 0.0712]], "relaxed_in": "r²SCAN", "starting_structure": "a calculated one from the Alexandria database"}, "values": {"has_imaginary_modes": true, "most_imaginary_frequency_cm-1": -33, "most_imaginary_at": "q = (0, 0, 1/2)", "highest_frequency_cm-1": 717, "optical_frequencies_at_gamma_cm-1": [103, 123, 125, 157, 159, 170, 201, 242, 258, 264, 279, 295, 325, 328, 338, 383, 387, 423, 452, 459, 498, 522, 605, 610], "highest_longitudinal_frequency_at_gamma_cm-1": 717, "frequencies_at_zone_boundary_cm-1": {"q = (0, 0, 1/2)": [-33, 74, 96, 104, 120, 134, 141, 142, 178, 190, 245, 259, 273, 291, 303, 311, 325, 331, 367, 391, 420, 453, 460, 522, 584, 635, 685], "q = (1, 0, 0)": [46, 82, 102, 118, 120, 144, 154, 170, 178, 222, 233, 238, 264, 298, 304, 306, 314, 339, 345, 431, 449, 456, 527, 540, 556, 583, 640], "q = (1/2, 1/2, 1/2)": [72, 83, 100, 117, 148, 149, 188, 196, 208, 215, 236, 254, 262, 275, 300, 334, 353, 358, 402, 409, 432, 460, 485, 547, 557, 662, 663], "q = (1, 0, 1/2)": [84, 90, 97, 120, 136, 137, 173, 175, 191, 216, 222, 228, 237, 255, 292, 315, 323, 337, 394, 416, 448, 450, 470, 526, 528, 646, 690], "q = (1/2, 1/2, 0)": [98, 105, 120, 123, 147, 157, 171, 177, 191, 201, 263, 275, 282, 288, 325, 330, 357, 371, 376, 382, 430, 449, 506, 541, 546, 651, 664]}, "dispersion_cm-1": {"(ζ, 0, 0)": {"ζ = 0": [0, 0, 0, 103, 123, 125, 157, 159, 184, 237, 242, 258, 264, 279, 295, 325, 328, 338, 383, 415, 452, 459, 498, 522, 603, 605, 610], "ζ = 1/2*": [27, 64, 82, 89, 118, 140, 163, 165, 193, 214, 234, 252, 255, 295, 299, 318, 327, 336, 360, 425, 456, 457, 513, 524, 578, 596, 630], "ζ = 1": [46, 82, 102, 118, 120, 144, 154, 170, 178, 222, 233, 238, 264, 298, 304, 306, 314, 339, 345, 431, 449, 456, 527, 540, 556, 583, 640]}, "(0, ζ, 0)": {"ζ = 0": [0, 0, 0, 103, 123, 125, 159, 168, 170, 201, 242, 258, 264, 279, 315, 325, 338, 382, 383, 387, 423, 452, 498, 522, 605, 610, 659], "ζ = 1/2*": [91, 104, 105, 137, 139, 175, 176, 182, 192, 201, 233, 276, 288, 313, 317, 340, 348, 364, 374, 386, 425, 454, 507, 540, 544, 650, 663], "ζ = 1": [46, 82, 102, 118, 120, 144, 154, 170, 178, 222, 233, 238, 264, 298, 304, 306, 314, 339, 345, 431, 449, 456, 527, 540, 556, 583, 640]}, "(0, 0, ζ)": {"ζ = 0": [0, 0, 0, 103, 123, 125, 157, 159, 198, 233, 242, 258, 264, 286, 295, 325, 328, 338, 383, 387, 433, 452, 459, 522, 579, 605, 696], "ζ = 1/4*": [15, 57, 75, 81, 126, 138, 147, 154, 189, 198, 243, 262, 270, 293, 296, 324, 327, 330, 369, 394, 424, 453, 460, 522, 582, 619, 692], "ζ = 1/2": [-33, 74, 96, 104, 120, 134, 141, 142, 178, 190, 245, 259, 273, 291, 303, 311, 325, 331, 367, 391, 420, 453, 460, 522, 584, 635, 685]}}, "density_of_states": {"bin_width_cm-1": 40, "percent_of_modes": [1, 3, 9, 10, 9, 7, 8, 9, 8, 6, 6, 6, 3, 5, 2, 2, 5, 1], "percent_imaginary": 0.2}, "mean_frequency_cm-1": null, "zero_point_energy_meV_per_atom": null, "vibrational_entropy_J_per_K_mol_atoms": null, "isochoric_heat_capacity_J_per_K_mol_atoms": null}, "ground_state": {"method": "r²SCAN", "program": "our DFT code", "energy_above_hull_meV_per_atom": 92, "magnetic_order": "none"}, "repeats": [{"of": "harmonic phonons", "report": ["Where the record gives no value, any figure that this repeat has for it isn't a value either.", "VASP repeated the harmonic phonons with r²SCAN, on our DFT code's structure, at 9 of its 12 wavevectors, Γ among them. The other wavevectors have our DFT code's force constants, corrected by the difference between the codes. The Born charges and ε∞ are our DFT code's.", "Stability of the harmonic phonons in r²SCAN: there are imaginary modes at 1 of the 12 wavevectors that were calculated. The lowest mode is 32i cm⁻¹ at q = (0, 0, 1/2). It has 52% of its kinetic energy on Sc, 34% on O and 13% on Sr. O moves furthest. So the crystal would distort at 0 K, unless zero-point motion prevents it. Heat can make such a structure stable, which harmonic phonons can't show. Here q is in the reciprocal axes of the conventional cell.", "At Γ the optical modes are at 103, 123, 125, 157, 159, 170, 200, 242, 258, 263, 279, 294, 325, 329, 337, 383, 386, 423, 451, 458, 497, 521, 603 and 608 cm⁻¹. That is without the field of a longitudinal wave, with which the highest is 716 cm⁻¹. No mode elsewhere is higher.", "On the zone's boundary, where a wave doubles the cell, the lowest mode at each point is 32i cm⁻¹ at q = (0, 0, 1/2), 46 cm⁻¹ at q = (1, 0, 0), 72 cm⁻¹ at q = (1/2, 1/2, 1/2), 84 cm⁻¹ at q = (1, 0, 1/2) and 98 cm⁻¹ at q = (1/2, 1/2, 0).", "The following don't count as values, since they need every mode to be real. With every imaginary mode, which is 0.2% of all, taken as a real one of the same size, the sums over the zone give a mean frequency of 308 cm⁻¹, a zero-point energy of 57.2 meV per atom, and at 298 K an entropy of 22.2 and a heat capacity of 20.3 J/(K·mol of atoms).", "For this check both codes moved the atoms by about 0.025 Å, and not the first run's 0.003, so our test by energy that the electrons kept their state is looser. VASP's energy at rest isn't tested, since the codes' energies can't be compared.", "VASP repeated the forces on our DFT code's structure, and only at some wavevectors, by which our DFT code's were corrected at the rest. VASP finds a mode of 32i cm⁻¹ at q = (0, 0, 1/2), so it gives no value that needs every mode to be real."], "run_times": {"this_calculation": ["Our DFT code, r²SCAN single point, 85 runs: from 20 s (9 atoms, 96 k-points) to 90 s (18 atoms, 48 k-points) on 4 vCPUs (Intel Xeon), summing to 85 min.", "Our DFT code, r²SCAN single point, 29 runs (54 atoms, 16 k-points): 13 to 67 s each on 16 vCPUs, summing to 18 min.", "phonopy, phonon spectrum and thermal properties from given force constants (9 atoms): 4 s on 4 vCPUs (AMD EPYC)."]}}], "notes_on_the_results": {"notes": ["There are imaginary modes at 1 of the 12 wavevectors that were calculated. The lowest calculated mode is 33i cm⁻¹ at q = (0, 0, 1/2). It has 52% of its kinetic energy on Sc, 34% on O and 13% on Sr. O moves furthest. So the crystal would distort at 0 K, unless zero-point motion prevents it. Heat can make such a structure stable, which harmonic phonons can't show.", "The sums over the modes don't count as values, since they need every mode to be real. With every imaginary mode, which is 0.2% of all, taken as a real one of the same size, the sums over the zone give a mean frequency of 308 cm⁻¹, a zero-point energy of 57.3 meV per atom, and at 298 K an entropy of 22.2 and a heat capacity of 20.3 J/(K·mol of atoms)."]}, "run_times": {"this_property": ["Our DFT code, r²SCAN single point, 86 runs: from 11 s (9 atoms, 96 k-points) to 41 s (18 atoms, 48 k-points) on 4 vCPUs (AMD EPYC), summing to 37 min.", "Our DFT code, r²SCAN single point, 65 runs: from 13 s (27 atoms, 32 k-points) to 55 s (54 atoms, 16 k-points) on 16 vCPUs, summing to 28 min.", "Our DFT code, r²SCAN DFPT permittivity and Born charges with their ground state (9 atoms, 72 k-points, further k-points of its own for the field's response): 5 s on 16 vCPUs (AMD EPYC).", "phonopy, phonon spectrum and thermal properties from given force constants (9 atoms): 4 s on 4 vCPUs (Intel Xeon).", "phonopy, phonon density of states from given force constants (9 atoms): 3 s on 4 vCPUs (Intel Xeon).", "phonopy, phonon dispersion from given force constants (9 atoms): 2 s on 4 vCPUs (Intel Xeon).", "Together these used 9.9 vCPU-hours."]}}